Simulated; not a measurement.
{"material": "amorphous Hf₀.₇Be₀.₃O₁.₇ on 4H-SiC", "family": "amorphous insulators on GaN and silicon carbide", "design": {"channel": "4H-SiC", "host": "Hf", "guest": "Be", "share": 0.3, "nitrogen": 0}, "what": "one cell of amorphous Hf₀.₇Be₀.₃O₁.₇", "formula": "Be12Hf28O68", "method": "Quenched from the melt with the learned potential PET-MAD, which also gave the vibrations, and relaxed with its cell in r²SCAN (our DFT code). The gap with vibrations is from one snapshot, so its difference from the gap at rest is noisy. A gap is at Γ. It passes over one filled level for every 20 anions, and up to as many empty ones that are spread over fewer than ten atoms. The optical permittivity is from r²SCAN in VASP.", "check_against_measurements": {"summary": "Barriers for holes were compared with 18 photoemission values from three groups, mostly of simple oxides on GaN. A change of insulator within one group's values was 0.63 eV off, against 1.03 eV for predicting no change, but among the metal oxides alone it was hardly better than predicting no change. Barriers for electrons failed the same check (1.6 eV off, no better than no change), and oxynitrides, the interface's own dipole and the other properties are unchecked.", "properties": {"barrier for holes": {"bar": "missed, with an error in a change of 0.63 eV, where 0.5 was allowed and predicting no change gives 1.03", "least_change_taken_as_resolved": "0.65 eV"}}, "failed": {"barrier for electrons": "an error in a change of 1.63 eV, against a bar of 0.50 and 1.60 for predicting no change"}}, "known_limit": "Against 12 measured cases on GaN and SiC, ten of this method's conduction edges were within about 0.8 eV, as often high as low. MgO's was about 3 eV too low, and that of an oxide of Al and Ti 1.5 eV too high. So a change in the barrier for electrons between insulators was no better than predicting none.", "caveats": ["By our own rule, a cell is partly crystallised if its cations' strongest Bragg peak is over half a perfect crystal's. Glassy ones have 0.15 to 0.4 of it, and some lie between.", "The hybrid's gaps of these glasses can miss those of real films by about 2 eV either way. Silica's is 9.9 eV against a measured 8.9 (Afanas'ev and Stesmans, 2000), and MgO's barriers on GaN are 2.3 eV for holes and 0.1 for electrons, against a measured 1.2 and 2.8 (Supardan and colleagues, 2019)."], "quench_ps": 13.8, "partly_crystallised": false, "density_g_cm3": 8.2, "optical_permittivity_zz": 4.008, "gap_ev": {"r2scan": 4.584, "hse06": 5.76, "dielectric_dependent_pbe0": 6.526, "dielectric_dependent_pbe0_with_vibrations": 6.42}, "cations": {"Be": {"anions_around": 3.417, "median_bond_angstrom": 1.573}, "Hf": {"anions_around": 6.679, "median_bond_angstrom": 2.107}}, "largest_force_left_ev_angstrom": 0.053, "structure_from_learned_potential": {"lattice_angstrom": [[10.787, 0.0, 0.0], [0.0, 10.787, 0.0], [0.0, 0.0, 10.787]], "sites_fractional": [["Hf", 0.6582, 0.7808, 0.9025], ["Be", 0.954, 0.3182, 0.8134], ["Hf", 0.3671, 0.7923, 0.7133], ["O", 0.7549, 0.7401, 0.2638], ["Be", 0.7596, 0.4233, 0.7766], ["O", 0.463, 0.0942, 0.9445], ["Be", 0.7595, 0.5765, 0.2687], ["Hf", 0.0792, 0.1723, 0.0468], ["O", 0.9936, 0.7164, 0.5292], ["O", 0.373, 0.0578, 0.1708], ["O", 0.6283, 0.6436, 0.0364], ["Hf", 0.3065, 0.1156, 0.34], ["O", 0.9445, 0.2599, 0.9438], ["O", 0.6548, 0.0679, 0.5997], ["O", 0.6947, 0.4513, 0.9247], ["O", 0.9793, 0.2455, 0.6899], ["Hf", 0.5124, 0.5265, 0.9389], ["O", 0.8102, 0.5052, 0.1407], ["Be", 0.7562, 0.5742, 0.0221], ["Hf", 0.8743, 0.7923, 0.4008], ["Be", 0.9429, 0.4656, 0.4354], ["Hf", 0.6211, 0.1194, 0.8116], ["O", 0.2877, 0.6203, 0.7456], ["O", 0.3353, 0.9854, 0.7179], ["Hf", 0.6508, 0.881, 0.18], ["O", 0.9334, 0.9643, 0.33], ["O", 0.1775, 0.2191, 0.8764], ["Be", 0.9231, 0.5843, 0.841], ["Hf", 0.3069, 0.3206, 0.784], ["O", 0.4662, 0.2067, 0.7052], ["O", 0.3792, 0.6729, 0.405], ["O", 0.2391, 0.183, 0.6497], ["O", 0.4602, 0.4641, 0.5048], ["O", 0.0365, 0.909, 0.8448], ["O", 0.24, 0.2738, 0.4082], ["Hf", 0.521, 0.1892, 0.1041], ["O", 0.899, 0.4497, 0.81], ["Hf", 0.5619, 0.7276, 0.4109], ["O", 0.369, 0.6156, 0.0396], ["Hf", 0.6042, 0.1044, 0.4122], ["Hf", 0.1019, 0.9209, 0.2387], ["O", 0.8578, 0.922, 0.5579], ["O", 0.2558, 0.8314, 0.1666], ["O", 0.799, 0.7993, 0.7565], ["O", 0.7706, 0.8788, 0.0318], ["Hf", 0.1841, 0.4113, 0.2882], ["Hf", 0.5362, 0.3953, 0.3312], ["O", 0.8421, 0.6609, 0.937], ["O", 0.9979, 0.4699, 0.5658], ["O", 0.0389, 0.6534, 0.7829], ["O", 0.7081, 0.2818, 0.7345], ["Hf", 0.6768, 0.8806, 0.6264], ["O", 0.0336, 0.1459, 0.4845], ["O", 0.7103, 0.4966, 0.6431], ["O", 0.4311, 0.3491, 0.0312], ["O", 0.0602, 0.9966, 0.6409], ["O", 0.0105, 0.755, 0.2645], ["O", 0.1215, 0.116, 0.2354], ["O", 0.2087, 0.5125, 0.4592], ["O", 0.0707, 0.7013, 0.0309], ["O", 0.9108, 0.2276, 0.1601], ["Hf", 0.9809, 0.828, 0.6805], ["O", 0.4991, 0.7875, 0.244], ["O", 0.6114, 0.2898, 0.4675], ["Hf", 0.106, 0.3119, 0.5543], ["Hf", 0.9442, 0.8329, 0.9808], ["Hf", 0.3455, 0.6743, 0.217], ["O", 0.0028, 0.9742, 0.0869], ["O", 0.1698, 0.5807, 0.2099], ["O", 0.0128, 0.3575, 0.3639], ["O", 0.1905, 0.3169, 0.1231], ["O", 0.6167, 0.5625, 0.3229], ["O", 0.2422, 0.4506, 0.9231], ["Be", 0.3775, 0.1072, 0.6281], ["Hf", 0.858, 0.1158, 0.6209], ["Hf", 0.2168, 0.6382, 0.9163], ["Hf", 0.1754, 0.0469, 0.7868], ["O", 0.7998, 0.0553, 0.7808], ["O", 0.5067, 0.7959, 0.5838], ["O", 0.8368, 0.5493, 0.4006], ["O", 0.197, 0.4178, 0.6802], ["O", 0.5857, 0.923, 0.7891], ["O", 0.5197, 0.6786, 0.8234], ["O", 0.4649, 0.2201, 0.2941], ["O", 0.4231, 0.0773, 0.4847], ["O", 0.6335, 0.0622, 0.2187], ["Hf", 0.9385, 0.1543, 0.3237], ["Be", 0.3524, 0.5351, 0.4422], ["Be", 0.7644, 0.5737, 0.5326], ["Hf", 0.3637, 0.9478, 0.0189], ["O", 0.1923, 0.9708, 0.4063], ["O", 0.4661, 0.43, 0.782], ["O", 0.1999, 0.0304, 0.9788], ["O", 0.2991, 0.8114, 0.8945], ["O", 0.3688, 0.4722, 0.2769], ["O", 0.6721, 0.1956, 0.9813], ["Be", 0.2905, 0.3766, 0.0363], ["Be", 0.108, 0.0244, 0.5086], ["O", 0.5372, 0.8718, 0.0283], ["O", 0.7279, 0.7142, 0.5196], ["Be", 0.0673, 0.6663, 0.17], ["Hf", 0.5688, 0.3717, 0.6317], ["Hf", 0.7881, 0.3297, 0.0577], ["Hf", 0.1386, 0.5997, 0.6149], ["O", 0.6453, 0.9087, 0.4067], ["O", 0.6431, 0.3259, 0.1831], ["O", 0.7947, 0.1559, 0.435], ["O", 0.1936, 0.7865, 0.6314]]}, "structure_after_r2scan": {"lattice_angstrom": [[10.686, 0.023, 0.162], [0.023, 10.804, -0.125], [0.162, -0.125, 10.868]], "sites_fractional": [["Hf", 0.6576, 0.7798, 0.9049], ["Be", 0.9617, 0.3192, 0.8167], ["Hf", 0.36, 0.7945, 0.7087], ["O", 0.7556, 0.737, 0.2669], ["Be", 0.7659, 0.4199, 0.7705], ["O", 0.4642, 0.0942, 0.944], ["Be", 0.7616, 0.5762, 0.2688], ["Hf", 0.0815, 0.1741, 0.0492], ["O", 0.99, 0.7152, 0.5306], ["O", 0.3717, 0.0591, 0.1677], ["O", 0.6284, 0.6435, 0.0405], ["Hf", 0.3057, 0.1152, 0.3389], ["O", 0.9496, 0.2629, 0.9456], ["O", 0.647, 0.0648, 0.6021], ["O", 0.6986, 0.4474, 0.9249], ["O", 0.9829, 0.2431, 0.695], ["Hf", 0.5175, 0.5245, 0.9413], ["O", 0.8118, 0.5054, 0.1383], ["Be", 0.7572, 0.5734, 0.0227], ["Hf", 0.874, 0.7932, 0.4018], ["Be", 0.9413, 0.4633, 0.4358], ["Hf", 0.6143, 0.1184, 0.8102], ["O", 0.2867, 0.6214, 0.7416], ["O", 0.3313, 0.9882, 0.7167], ["Hf", 0.653, 0.8783, 0.1826], ["O", 0.9308, 0.9654, 0.3304], ["O", 0.1805, 0.2235, 0.8773], ["Be", 0.9234, 0.5843, 0.8399], ["Hf", 0.3044, 0.3255, 0.7798], ["O", 0.4638, 0.2086, 0.7044], ["O", 0.3769, 0.6744, 0.4063], ["O", 0.2379, 0.1861, 0.6459], ["O", 0.4589, 0.468, 0.5091], ["O", 0.0378, 0.9123, 0.8422], ["O", 0.238, 0.274, 0.406], ["Hf", 0.5221, 0.1887, 0.1043], ["O", 0.9041, 0.4487, 0.8077], ["Hf", 0.5617, 0.7272, 0.4116], ["O", 0.3703, 0.6164, 0.0402], ["Hf", 0.6036, 0.101, 0.4136], ["Hf", 0.1005, 0.9198, 0.2374], ["O", 0.8567, 0.9238, 0.5578], ["O", 0.2586, 0.8305, 0.1648], ["O", 0.7992, 0.8003, 0.7576], ["O", 0.7743, 0.8752, 0.0345], ["Hf", 0.1841, 0.4128, 0.2888], ["Hf", 0.5365, 0.3931, 0.3337], ["O", 0.8411, 0.6593, 0.9364], ["O", 0.9924, 0.4685, 0.5655], ["O", 0.0367, 0.6578, 0.7842], ["O", 0.7147, 0.2781, 0.7223], ["Hf", 0.6767, 0.8804, 0.6314], ["O", 0.0277, 0.1482, 0.485], ["O", 0.715, 0.4962, 0.6426], ["O", 0.4343, 0.3487, 0.0346], ["O", 0.0603, 0.9995, 0.6384], ["O", 0.0133, 0.7538, 0.2675], ["O", 0.12, 0.1158, 0.2344], ["O", 0.2071, 0.5111, 0.4603], ["O", 0.0728, 0.6977, 0.0322], ["O", 0.9089, 0.2227, 0.1593], ["Hf", 0.9795, 0.8337, 0.6777], ["O", 0.5009, 0.7841, 0.2464], ["O", 0.6073, 0.2883, 0.4673], ["Hf", 0.1055, 0.3121, 0.5546], ["Hf", 0.9482, 0.8289, 0.9769], ["Hf", 0.3472, 0.6758, 0.218], ["O", 0.0063, 0.9655, 0.0875], ["O", 0.1703, 0.5791, 0.2118], ["O", 0.0116, 0.3559, 0.3618], ["O", 0.1921, 0.3166, 0.123], ["O", 0.6183, 0.5598, 0.325], ["O", 0.2462, 0.4515, 0.9252], ["Be", 0.3748, 0.1095, 0.6255], ["Hf", 0.8502, 0.1258, 0.6228], ["Hf", 0.2222, 0.6381, 0.9163], ["Hf", 0.1694, 0.0536, 0.784], ["O", 0.7951, 0.0522, 0.7764], ["O", 0.5058, 0.7975, 0.5856], ["O", 0.8381, 0.5484, 0.3996], ["O", 0.1899, 0.4203, 0.6822], ["O", 0.5823, 0.9218, 0.7946], ["O", 0.5286, 0.6713, 0.8263], ["O", 0.4633, 0.2201, 0.2941], ["O", 0.4198, 0.0781, 0.4829], ["O", 0.6326, 0.0602, 0.2208], ["Hf", 0.9373, 0.1561, 0.3236], ["Be", 0.3521, 0.5361, 0.4399], ["Be", 0.7684, 0.5763, 0.5336], ["Hf", 0.3642, 0.9492, 0.0155], ["O", 0.189, 0.9731, 0.4035], ["O", 0.4671, 0.4297, 0.7837], ["O", 0.2005, 0.0333, 0.9743], ["O", 0.3042, 0.8094, 0.8935], ["O", 0.3707, 0.4727, 0.2821], ["O", 0.6731, 0.1967, 0.9774], ["Be", 0.2926, 0.3754, 0.0349], ["Be", 0.1026, 0.0277, 0.5066], ["O", 0.538, 0.8737, 0.0336], ["O", 0.7263, 0.7144, 0.5213], ["Be", 0.0696, 0.6646, 0.1701], ["Hf", 0.5703, 0.3763, 0.6299], ["Hf", 0.7902, 0.3284, 0.0566], ["Hf", 0.1336, 0.5996, 0.616], ["O", 0.6469, 0.9071, 0.405], ["O", 0.6446, 0.3237, 0.1845], ["O", 0.7912, 0.1551, 0.4374], ["O", 0.1899, 0.7869, 0.6297]]}, "run_times": ["r²SCAN and HSE06 on the channel's crystal in our DFT code (8 atoms): 8 s on 16 vCPUs (Intel Xeon).", "melt, quench and vibrations of the glass with PET-MAD, 6 runs (108 atoms): 2,581 to 4,138 s each on 4 vCPUs (AMD EPYC).", "r²SCAN relaxation of the glass in our DFT code, 6 runs (108 atoms): 266 to 972 s each on 16 vCPUs (Intel Xeon).", "levels of the glass in our DFT code, once with HSE06 and twice with dielectric-dependent PBE0, 6 runs (108 atoms): 531 to 911 s each on 16 vCPUs (Intel Xeon).", "melt and quench of the insulator on the channel with PET-MAD, 10 runs (280 atoms): 1,259 to 2,090 s each on 16 vCPUs (AMD EPYC).", "r²SCAN relaxation of the stack in our DFT code, 10 runs (376 atoms): 280 to 562 s each on 16 vCPUs (Intel Xeon)."]}